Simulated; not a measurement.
{"series": "On α-cristobalite SiO₂(101) with 4.9 F per nm², MCl₄ hands one Cl to one Si atom, and leaves with one of the surface's halogen atoms", "what_changes": "the central atom M", "about": "These values are gathered from the members' own records, and the series may have further members that aren't given here. A pair of members is compared in the methods that have both. The methods disagree on it if two put it in opposite orders, each by more than any stated margin, and it's otherwise too close to tell if one is within that margin. Signs are counted likewise. A percentage is null where the mean size is within the margin. Agreement between methods doesn't show that they're right.", "quantities": [{"quantity": "the barrier from the lowest earlier minimum on the surface to the saddle, in eV", "methods_and_checks": [{"for": ["C", "Ge", "Si", "Sn"], "about": "A model of a step in thermal atomic layer etching. Materials and reagents are varied systematically, so this pair needn't be a known or workable etch. A star marks what is bound to the surface. Each gas is the one written molecule, though some would condense or form dimers, as those of Al and Ga do strongly. Plane-wave PAW DFT on slabs in the DFT code, with no zero-point terms. A learned potential proposed the structures, r²SCAN+rVV10 converged them, and any other method is a single point on those. This sort missed our check against the temperatures at which chlorosilanes begin to exchange Cl for F on fluoride powders, which tests only an order. Over 14 cases, the path's highest point over the free reagent in r²SCAN+rVV10 put 16 of 22 like pairs (73%) in the measured order, where the mark was 75% and chance gives 50%. No other reagent or sort of surface was tested. Si(CH₃)₄, which doesn't react, lay above SiCl₄ on 5 of the 5 fluorides that have both values, where the mark was 5 of 6. No single step's measured barrier was found. RPBE has no dispersion term, so can put a state that dispersion binds, as it does a large adsorbed molecule, far too high. The methods' agreement is therefore also counted without it. A value “on a cluster” is a hybrid's on the slab, corrected to the named method on a cluster that is cut from it, and so isn't independent of that hybrid's. A search with twice the effort and another seed led DFT to a highest saddle or a product over 0.1 eV lower in 8 of 28 repeated cases (by up to 1.19 eV), and to another sort of outcome in 3. On bare oxides alone, it found a lower one in 4 of 7. "}, {"for": ["Hf", "Zr"], "about": "A model of a step in thermal atomic layer etching. Materials and reagents are varied systematically, so this pair needn't be a known or workable etch. A star marks what is bound to the surface. Each gas is the one written molecule, though some would condense or form dimers, as those of Al and Ga do strongly. Plane-wave PAW DFT on slabs in the DFT code, with no zero-point terms. A learned potential proposed the structures, r²SCAN+rVV10 converged them, and any other method is a single point on those. This sort missed our check against the temperatures at which chlorosilanes begin to exchange Cl for F on fluoride powders, which tests only an order. Over 14 cases, the path's highest point over the free reagent in r²SCAN+rVV10 put 16 of 22 like pairs (73%) in the measured order, where the mark was 75% and chance gives 50%. No other reagent or sort of surface was tested. Si(CH₃)₄, which doesn't react, lay above SiCl₄ on 5 of the 5 fluorides that have both values, where the mark was 5 of 6. No single step's measured barrier was found. RPBE has no dispersion term, so can put a state that dispersion binds, as it does a large adsorbed molecule, far too high. The methods' agreement is therefore also counted without it. A search with twice the effort and another seed led DFT to a highest saddle or a product over 0.1 eV lower in 8 of 28 repeated cases (by up to 1.19 eV), and to another sort of outcome in 3. On bare oxides alone, it found a lower one in 4 of 7. "}], "members": [{"member": "C", "note": "F* + CCl₄ → Cl* + CFCl₃. C goes to a terminal F of the same Si atom. On its way CCl₃ is held as a cation, with a Bader charge of +0.5. Its path's highest saddle is another motion's."}, {"member": "Ge", "note": "F* + GeCl₄ → Cl* + GeFCl₃. Ge goes to a terminal F of the same Si atom.", "r²SCAN+rVV10": 2.06, "CCSD(T) on a cluster": 2.36, "HSE06-D3(BJ)": 2.17, "rev-vdW-DF2": 2.02, "RPBE": 2.45, "ωB97M-V": 2.13}, {"member": "Hf", "note": "F* + HfCl₄ → Cl* + HfFCl₃. Hf goes to a terminal F of the same Si atom. The Hf–F bond is already made at the path's start, and its forming may have a barrier.", "r²SCAN+rVV10": 0.99, "HSE06-D3(BJ)": 1.05, "rev-vdW-DF2": 1.0, "RPBE": 1.42, "ωB97M-V": 0.98}, {"member": "Si", "note": "F* + SiCl₄ → Cl* + SiFCl₃. Si goes to a terminal F of the same Si atom.", "r²SCAN+rVV10": 2.12, "CCSD(T) on a cluster": 2.33, "HSE06-D3(BJ)": 2.14, "rev-vdW-DF2": 2.03, "RPBE": 2.32, "ωB97M-V": 2.14}, {"member": "Sn", "note": "F* + SnCl₄ → Cl* + SnFCl₃. Sn goes to a terminal F of the same Si atom.", "r²SCAN+rVV10": 1.49, "CCSD(T) on a cluster": 1.74, "HSE06-D3(BJ)": 1.63, "rev-vdW-DF2": 1.54, "RPBE": 2.02, "ωB97M-V": 1.57}, {"member": "Zr", "note": "F* + ZrCl₄ → Cl* + ZrFCl₃. Zr goes to a terminal F of the same Si atom. The Zr–F bond is already made at the path's start, and its forming may have a barrier.", "r²SCAN+rVV10": 0.98, "HSE06-D3(BJ)": 1.04, "rev-vdW-DF2": 0.98, "RPBE": 1.41, "ωB97M-V": 0.96}], "agreement": {"margin": 0.03, "all methods but CCSD(T) on a cluster and RPBE": {"on_each_member's_sign": {"agree": 5, "disagree": 0}, "on_each_pair's_order": {"agree": 8, "disagree": 0, "too_close_to_tell": 2}}, "all methods": {"on_each_member's_sign": {"agree": 5, "disagree": 0}, "on_each_pair's_order": {"agree": 8, "disagree": 1, "too_close_to_tell": 1}}, "HSE06-D3(BJ) against r²SCAN+rVV10": {"on_each_member's_sign": {"agree": 5, "disagree": 0}, "on_each_pair's_order": {"agree": 8, "disagree": 0, "too_close_to_tell": 2}, "mean_difference": 0.078, "mean_absolute_difference_as_percent_of_the_mean_size": 5.1, "mean_absolute_difference_in_changes_between_members_as_percent_of_their_mean_size": 8.7}, "rev-vdW-DF2 against r²SCAN+rVV10": {"on_each_member's_sign": {"agree": 5, "disagree": 0}, "on_each_pair's_order": {"agree": 8, "disagree": 0, "too_close_to_tell": 2}, "mean_difference": -0.014, "mean_absolute_difference_as_percent_of_the_mean_size": 2.5, "mean_absolute_difference_in_changes_between_members_as_percent_of_their_mean_size": 9.9}, "ωB97M-V against r²SCAN+rVV10": {"on_each_member's_sign": {"agree": 5, "disagree": 0}, "on_each_pair's_order": {"agree": 8, "disagree": 0, "too_close_to_tell": 2}, "mean_difference": 0.028, "mean_absolute_difference_as_percent_of_the_mean_size": 2.6, "mean_absolute_difference_in_changes_between_members_as_percent_of_their_mean_size": 8.4}, "RPBE against r²SCAN+rVV10": {"on_each_member's_sign": {"agree": 5, "disagree": 0}, "on_each_pair's_order": {"agree": 8, "disagree": 1, "too_close_to_tell": 1}, "mean_difference": 0.396, "mean_absolute_difference_as_percent_of_the_mean_size": 25.9, "mean_absolute_difference_in_changes_between_members_as_percent_of_their_mean_size": 20.9}, "CCSD(T) on a cluster against r²SCAN+rVV10": {"on_each_member's_sign": {"agree": 3, "disagree": 0}, "on_each_pair's_order": {"agree": 2, "disagree": 0, "too_close_to_tell": 1}, "mean_difference": 0.253, "mean_absolute_difference_as_percent_of_the_mean_size": 13.4, "mean_absolute_difference_in_changes_between_members_as_percent_of_their_mean_size": 14.3}}}, {"quantity": "the largest rise on the whole way from the reactants to the products, any desorption included, in eV", "methods_and_checks": [{"for": ["C", "Ge", "Si", "Sn"], "about": "A model of a step in thermal atomic layer etching. Materials and reagents are varied systematically, so this pair needn't be a known or workable etch. A star marks what is bound to the surface. Each gas is the one written molecule, though some would condense or form dimers, as those of Al and Ga do strongly. Plane-wave PAW DFT on slabs in the DFT code, with no zero-point terms. A learned potential proposed the structures, r²SCAN+rVV10 converged them, and any other method is a single point on those. This sort missed our check against the temperatures at which chlorosilanes begin to exchange Cl for F on fluoride powders, which tests only an order. Over 14 cases, the path's highest point over the free reagent in r²SCAN+rVV10 put 16 of 22 like pairs (73%) in the measured order, where the mark was 75% and chance gives 50%. No other reagent or sort of surface was tested. Si(CH₃)₄, which doesn't react, lay above SiCl₄ on 5 of the 5 fluorides that have both values, where the mark was 5 of 6. No single step's measured barrier was found. RPBE has no dispersion term, so can put a state that dispersion binds, as it does a large adsorbed molecule, far too high. The methods' agreement is therefore also counted without it. A value “on a cluster” is a hybrid's on the slab, corrected to the named method on a cluster that is cut from it, and so isn't independent of that hybrid's. A search with twice the effort and another seed led DFT to a highest saddle or a product over 0.1 eV lower in 8 of 28 repeated cases (by up to 1.19 eV), and to another sort of outcome in 3. On bare oxides alone, it found a lower one in 4 of 7. "}, {"for": ["Hf", "Zr"], "about": "A model of a step in thermal atomic layer etching. Materials and reagents are varied systematically, so this pair needn't be a known or workable etch. A star marks what is bound to the surface. Each gas is the one written molecule, though some would condense or form dimers, as those of Al and Ga do strongly. Plane-wave PAW DFT on slabs in the DFT code, with no zero-point terms. A learned potential proposed the structures, r²SCAN+rVV10 converged them, and any other method is a single point on those. This sort missed our check against the temperatures at which chlorosilanes begin to exchange Cl for F on fluoride powders, which tests only an order. Over 14 cases, the path's highest point over the free reagent in r²SCAN+rVV10 put 16 of 22 like pairs (73%) in the measured order, where the mark was 75% and chance gives 50%. No other reagent or sort of surface was tested. Si(CH₃)₄, which doesn't react, lay above SiCl₄ on 5 of the 5 fluorides that have both values, where the mark was 5 of 6. No single step's measured barrier was found. RPBE has no dispersion term, so can put a state that dispersion binds, as it does a large adsorbed molecule, far too high. The methods' agreement is therefore also counted without it. A search with twice the effort and another seed led DFT to a highest saddle or a product over 0.1 eV lower in 8 of 28 repeated cases (by up to 1.19 eV), and to another sort of outcome in 3. On bare oxides alone, it found a lower one in 4 of 7. "}], "members": [{"member": "C", "note": "F* + CCl₄ → Cl* + CFCl₃. C goes to a terminal F of the same Si atom. On its way CCl₃ is held as a cation, with a Bader charge of +0.5. Its path's highest saddle is another motion's."}, {"member": "Ge", "note": "F* + GeCl₄ → Cl* + GeFCl₃. Ge goes to a terminal F of the same Si atom.", "r²SCAN+rVV10": 2.06, "CCSD(T) on a cluster": 2.36, "HSE06-D3(BJ)": 2.17, "rev-vdW-DF2": 2.02, "RPBE": 2.71, "ωB97M-V": 2.13}, {"member": "Hf", "note": "F* + HfCl₄ → Cl* + HfFCl₃. Hf goes to a terminal F of the same Si atom. The Hf–F bond is already made at the path's start, and its forming may have a barrier.", "r²SCAN+rVV10": 0.99, "HSE06-D3(BJ)": 1.05, "rev-vdW-DF2": 1.0, "RPBE": 1.73, "ωB97M-V": 0.98}, {"member": "Si", "note": "F* + SiCl₄ → Cl* + SiFCl₃. Si goes to a terminal F of the same Si atom.", "r²SCAN+rVV10": 2.12, "CCSD(T) on a cluster": 2.33, "HSE06-D3(BJ)": 2.14, "rev-vdW-DF2": 2.03, "RPBE": 2.56, "ωB97M-V": 2.14}, {"member": "Sn", "note": "F* + SnCl₄ → Cl* + SnFCl₃. Sn goes to a terminal F of the same Si atom.", "r²SCAN+rVV10": 1.49, "CCSD(T) on a cluster": 1.74, "HSE06-D3(BJ)": 1.63, "rev-vdW-DF2": 1.54, "RPBE": 2.26, "ωB97M-V": 1.57}, {"member": "Zr", "note": "F* + ZrCl₄ → Cl* + ZrFCl₃. Zr goes to a terminal F of the same Si atom. The Zr–F bond is already made at the path's start, and its forming may have a barrier.", "r²SCAN+rVV10": 0.98, "HSE06-D3(BJ)": 1.04, "rev-vdW-DF2": 0.98, "RPBE": 1.71, "ωB97M-V": 0.96}], "agreement": {"margin": 0.03, "all methods but CCSD(T) on a cluster and RPBE": {"on_each_member's_sign": {"agree": 5, "disagree": 0}, "on_each_pair's_order": {"agree": 8, "disagree": 0, "too_close_to_tell": 2}}, "all methods": {"on_each_member's_sign": {"agree": 5, "disagree": 0}, "on_each_pair's_order": {"agree": 8, "disagree": 1, "too_close_to_tell": 1}}, "HSE06-D3(BJ) against r²SCAN+rVV10": {"on_each_member's_sign": {"agree": 5, "disagree": 0}, "on_each_pair's_order": {"agree": 8, "disagree": 0, "too_close_to_tell": 2}, "mean_difference": 0.078, "mean_absolute_difference_as_percent_of_the_mean_size": 5.1, "mean_absolute_difference_in_changes_between_members_as_percent_of_their_mean_size": 8.7}, "rev-vdW-DF2 against r²SCAN+rVV10": {"on_each_member's_sign": {"agree": 5, "disagree": 0}, "on_each_pair's_order": {"agree": 8, "disagree": 0, "too_close_to_tell": 2}, "mean_difference": -0.014, "mean_absolute_difference_as_percent_of_the_mean_size": 2.5, "mean_absolute_difference_in_changes_between_members_as_percent_of_their_mean_size": 9.9}, "ωB97M-V against r²SCAN+rVV10": {"on_each_member's_sign": {"agree": 5, "disagree": 0}, "on_each_pair's_order": {"agree": 8, "disagree": 0, "too_close_to_tell": 2}, "mean_difference": 0.028, "mean_absolute_difference_as_percent_of_the_mean_size": 2.6, "mean_absolute_difference_in_changes_between_members_as_percent_of_their_mean_size": 8.4}, "RPBE against r²SCAN+rVV10": {"on_each_member's_sign": {"agree": 5, "disagree": 0}, "on_each_pair's_order": {"agree": 8, "disagree": 1, "too_close_to_tell": 1}, "mean_difference": 0.666, "mean_absolute_difference_as_percent_of_the_mean_size": 43.6, "mean_absolute_difference_in_changes_between_members_as_percent_of_their_mean_size": 22.4}, "CCSD(T) on a cluster against r²SCAN+rVV10": {"on_each_member's_sign": {"agree": 3, "disagree": 0}, "on_each_pair's_order": {"agree": 2, "disagree": 0, "too_close_to_tell": 1}, "mean_difference": 0.253, "mean_absolute_difference_as_percent_of_the_mean_size": 13.4, "mean_absolute_difference_in_changes_between_members_as_percent_of_their_mean_size": 14.3}}}, {"quantity": "the saddle's energy from the gas, in eV", "methods_and_checks": [{"for": ["C", "Ge", "Si", "Sn"], "about": "A model of a step in thermal atomic layer etching. Materials and reagents are varied systematically, so this pair needn't be a known or workable etch. A star marks what is bound to the surface. Each gas is the one written molecule, though some would condense or form dimers, as those of Al and Ga do strongly. Plane-wave PAW DFT on slabs in the DFT code, with no zero-point terms. A learned potential proposed the structures, r²SCAN+rVV10 converged them, and any other method is a single point on those. This sort missed our check against the temperatures at which chlorosilanes begin to exchange Cl for F on fluoride powders, which tests only an order. Over 14 cases, the path's highest point over the free reagent in r²SCAN+rVV10 put 16 of 22 like pairs (73%) in the measured order, where the mark was 75% and chance gives 50%. No other reagent or sort of surface was tested. Si(CH₃)₄, which doesn't react, lay above SiCl₄ on 5 of the 5 fluorides that have both values, where the mark was 5 of 6. No single step's measured barrier was found. RPBE has no dispersion term, so can put a state that dispersion binds, as it does a large adsorbed molecule, far too high. The methods' agreement is therefore also counted without it. A value “on a cluster” is a hybrid's on the slab, corrected to the named method on a cluster that is cut from it, and so isn't independent of that hybrid's. A search with twice the effort and another seed led DFT to a highest saddle or a product over 0.1 eV lower in 8 of 28 repeated cases (by up to 1.19 eV), and to another sort of outcome in 3. On bare oxides alone, it found a lower one in 4 of 7. "}, {"for": ["Hf", "Zr"], "about": "A model of a step in thermal atomic layer etching. Materials and reagents are varied systematically, so this pair needn't be a known or workable etch. A star marks what is bound to the surface. Each gas is the one written molecule, though some would condense or form dimers, as those of Al and Ga do strongly. Plane-wave PAW DFT on slabs in the DFT code, with no zero-point terms. A learned potential proposed the structures, r²SCAN+rVV10 converged them, and any other method is a single point on those. This sort missed our check against the temperatures at which chlorosilanes begin to exchange Cl for F on fluoride powders, which tests only an order. Over 14 cases, the path's highest point over the free reagent in r²SCAN+rVV10 put 16 of 22 like pairs (73%) in the measured order, where the mark was 75% and chance gives 50%. No other reagent or sort of surface was tested. Si(CH₃)₄, which doesn't react, lay above SiCl₄ on 5 of the 5 fluorides that have both values, where the mark was 5 of 6. No single step's measured barrier was found. RPBE has no dispersion term, so can put a state that dispersion binds, as it does a large adsorbed molecule, far too high. The methods' agreement is therefore also counted without it. A search with twice the effort and another seed led DFT to a highest saddle or a product over 0.1 eV lower in 8 of 28 repeated cases (by up to 1.19 eV), and to another sort of outcome in 3. On bare oxides alone, it found a lower one in 4 of 7. "}], "members": [{"member": "C", "note": "F* + CCl₄ → Cl* + CFCl₃. C goes to a terminal F of the same Si atom. On its way CCl₃ is held as a cation, with a Bader charge of +0.5. Its path's highest saddle is another motion's."}, {"member": "Ge", "note": "F* + GeCl₄ → Cl* + GeFCl₃. Ge goes to a terminal F of the same Si atom.", "r²SCAN+rVV10": 1.68, "CCSD(T) on a cluster": 1.97, "HSE06-D3(BJ)": 1.74, "rev-vdW-DF2": 1.72, "RPBE": 2.71, "ωB97M-V": 1.73}, {"member": "Hf", "note": "F* + HfCl₄ → Cl* + HfFCl₃. Hf goes to a terminal F of the same Si atom. The Hf–F bond is already made at the path's start, and its forming may have a barrier.", "r²SCAN+rVV10": 0.54, "HSE06-D3(BJ)": 0.55, "rev-vdW-DF2": 0.69, "RPBE": 1.73, "ωB97M-V": 0.5}, {"member": "Si", "note": "F* + SiCl₄ → Cl* + SiFCl₃. Si goes to a terminal F of the same Si atom.", "r²SCAN+rVV10": 1.75, "CCSD(T) on a cluster": 1.96, "HSE06-D3(BJ)": 1.72, "rev-vdW-DF2": 1.74, "RPBE": 2.56, "ωB97M-V": 1.75}, {"member": "Sn", "note": "F* + SnCl₄ → Cl* + SnFCl₃. Sn goes to a terminal F of the same Si atom.", "r²SCAN+rVV10": 1.11, "CCSD(T) on a cluster": 1.37, "HSE06-D3(BJ)": 1.18, "rev-vdW-DF2": 1.24, "RPBE": 2.26, "ωB97M-V": 1.17}, {"member": "Zr", "note": "F* + ZrCl₄ → Cl* + ZrFCl₃. Zr goes to a terminal F of the same Si atom. The Zr–F bond is already made at the path's start, and its forming may have a barrier.", "r²SCAN+rVV10": 0.5, "HSE06-D3(BJ)": 0.52, "rev-vdW-DF2": 0.65, "RPBE": 1.71, "ωB97M-V": 0.47}], "agreement": {"margin": 0.03, "all methods but CCSD(T) on a cluster and RPBE": {"on_each_member's_sign": {"agree": 5, "disagree": 0}, "on_each_pair's_order": {"agree": 8, "disagree": 0, "too_close_to_tell": 2}}, "all methods": {"on_each_member's_sign": {"agree": 5, "disagree": 0}, "on_each_pair's_order": {"agree": 8, "disagree": 1, "too_close_to_tell": 1}}, "HSE06-D3(BJ) against r²SCAN+rVV10": {"on_each_member's_sign": {"agree": 5, "disagree": 0}, "on_each_pair's_order": {"agree": 8, "disagree": 0, "too_close_to_tell": 2}, "mean_difference": 0.026, "mean_absolute_difference_as_percent_of_the_mean_size": 3.4, "mean_absolute_difference_in_changes_between_members_as_percent_of_their_mean_size": 6.9}, "rev-vdW-DF2 against r²SCAN+rVV10": {"on_each_member's_sign": {"agree": 5, "disagree": 0}, "on_each_pair's_order": {"agree": 9, "disagree": 0, "too_close_to_tell": 1}, "mean_difference": 0.092, "mean_absolute_difference_as_percent_of_the_mean_size": 8.6, "mean_absolute_difference_in_changes_between_members_as_percent_of_their_mean_size": 11.8}, "ωB97M-V against r²SCAN+rVV10": {"on_each_member's_sign": {"agree": 5, "disagree": 0}, "on_each_pair's_order": {"agree": 8, "disagree": 0, "too_close_to_tell": 2}, "mean_difference": 0.008, "mean_absolute_difference_as_percent_of_the_mean_size": 3.2, "mean_absolute_difference_in_changes_between_members_as_percent_of_their_mean_size": 7.7}, "RPBE against r²SCAN+rVV10": {"on_each_member's_sign": {"agree": 5, "disagree": 0}, "on_each_pair's_order": {"agree": 8, "disagree": 1, "too_close_to_tell": 1}, "mean_difference": 1.08, "mean_absolute_difference_as_percent_of_the_mean_size": 96.6, "mean_absolute_difference_in_changes_between_members_as_percent_of_their_mean_size": 26.4}, "CCSD(T) on a cluster against r²SCAN+rVV10": {"on_each_member's_sign": {"agree": 3, "disagree": 0}, "on_each_pair's_order": {"agree": 2, "disagree": 0, "too_close_to_tell": 1}, "mean_difference": 0.253, "mean_absolute_difference_as_percent_of_the_mean_size": 16.7, "mean_absolute_difference_in_changes_between_members_as_percent_of_their_mean_size": 12.5}}}, {"quantity": "the adsorption energy, in eV", "methods_and_checks": [{"for": ["C", "Ge", "Si", "Sn"], "about": "A model of a step in thermal atomic layer etching. Materials and reagents are varied systematically, so this pair needn't be a known or workable etch. A star marks what is bound to the surface. Each gas is the one written molecule, though some would condense or form dimers, as those of Al and Ga do strongly. Plane-wave PAW DFT on slabs in the DFT code, with no zero-point terms. A learned potential proposed the structures, r²SCAN+rVV10 converged them, and any other method is a single point on those. This sort missed our check against the temperatures at which chlorosilanes begin to exchange Cl for F on fluoride powders, which tests only an order. Over 14 cases, the path's highest point over the free reagent in r²SCAN+rVV10 put 16 of 22 like pairs (73%) in the measured order, where the mark was 75% and chance gives 50%. No other reagent or sort of surface was tested. Si(CH₃)₄, which doesn't react, lay above SiCl₄ on 5 of the 5 fluorides that have both values, where the mark was 5 of 6. No single step's measured barrier was found. RPBE has no dispersion term, so can put a state that dispersion binds, as it does a large adsorbed molecule, far too high. The methods' agreement is therefore also counted without it. A value “on a cluster” is a hybrid's on the slab, corrected to the named method on a cluster that is cut from it, and so isn't independent of that hybrid's. A search with twice the effort and another seed led DFT to a highest saddle or a product over 0.1 eV lower in 8 of 28 repeated cases (by up to 1.19 eV), and to another sort of outcome in 3. On bare oxides alone, it found a lower one in 4 of 7. "}, {"for": ["Hf", "Zr"], "about": "A model of a step in thermal atomic layer etching. Materials and reagents are varied systematically, so this pair needn't be a known or workable etch. A star marks what is bound to the surface. Each gas is the one written molecule, though some would condense or form dimers, as those of Al and Ga do strongly. Plane-wave PAW DFT on slabs in the DFT code, with no zero-point terms. A learned potential proposed the structures, r²SCAN+rVV10 converged them, and any other method is a single point on those. This sort missed our check against the temperatures at which chlorosilanes begin to exchange Cl for F on fluoride powders, which tests only an order. Over 14 cases, the path's highest point over the free reagent in r²SCAN+rVV10 put 16 of 22 like pairs (73%) in the measured order, where the mark was 75% and chance gives 50%. No other reagent or sort of surface was tested. Si(CH₃)₄, which doesn't react, lay above SiCl₄ on 5 of the 5 fluorides that have both values, where the mark was 5 of 6. No single step's measured barrier was found. RPBE has no dispersion term, so can put a state that dispersion binds, as it does a large adsorbed molecule, far too high. The methods' agreement is therefore also counted without it. A search with twice the effort and another seed led DFT to a highest saddle or a product over 0.1 eV lower in 8 of 28 repeated cases (by up to 1.19 eV), and to another sort of outcome in 3. On bare oxides alone, it found a lower one in 4 of 7. "}], "members": [{"member": "C", "note": "F* + CCl₄ → Cl* + CFCl₃. Its own record lists a doubt.", "r²SCAN+rVV10": -0.37, "CCSD(T) on a cluster": -0.36, "HSE06-D3(BJ)": -0.37, "rev-vdW-DF2": -0.29, "RPBE": 0.26, "ωB97M-V on a cluster": -0.38}, {"member": "Ge", "note": "F* + GeCl₄ → Cl* + GeFCl₃.", "r²SCAN+rVV10": -0.39, "CCSD(T) on a cluster": -0.38, "HSE06-D3(BJ)": -0.43, "rev-vdW-DF2": -0.3, "RPBE": 0.26, "ωB97M-V": -0.4}, {"member": "Hf", "note": "F* + HfCl₄ → Cl* + HfFCl₃. The gas is bound as an adduct, by its Hf to the surface's F.", "r²SCAN+rVV10": -0.45, "HSE06-D3(BJ)": -0.5, "rev-vdW-DF2": -0.31, "RPBE": 0.31, "ωB97M-V": -0.47}, {"member": "Si", "note": "F* + SiCl₄ → Cl* + SiFCl₃.", "r²SCAN+rVV10": -0.37, "CCSD(T) on a cluster": -0.37, "HSE06-D3(BJ)": -0.42, "rev-vdW-DF2": -0.3, "RPBE": 0.25, "ωB97M-V": -0.39}, {"member": "Sn", "note": "F* + SnCl₄ → Cl* + SnFCl₃.", "r²SCAN+rVV10": -0.39, "CCSD(T) on a cluster": -0.37, "HSE06-D3(BJ)": -0.45, "rev-vdW-DF2": -0.3, "RPBE": 0.24, "ωB97M-V": -0.4}, {"member": "Zr", "note": "F* + ZrCl₄ → Cl* + ZrFCl₃. The gas is bound as an adduct, by its Zr to the surface's F.", "r²SCAN+rVV10": -0.47, "HSE06-D3(BJ)": -0.52, "rev-vdW-DF2": -0.33, "RPBE": 0.3, "ωB97M-V": -0.49}], "agreement": {"margin": 0.03, "all methods but CCSD(T) on a cluster and RPBE and ωB97M-V on a cluster": {"on_each_member's_sign": {"agree": 6, "disagree": 0}, "on_each_pair's_order": {"agree": 1, "disagree": 0, "too_close_to_tell": 14}}, "all methods": {"on_each_member's_sign": {"agree": 0, "disagree": 6}, "on_each_pair's_order": {"agree": 0, "disagree": 8, "too_close_to_tell": 7}}, "HSE06-D3(BJ) against r²SCAN+rVV10": {"on_each_member's_sign": {"agree": 6, "disagree": 0}, "on_each_pair's_order": {"agree": 8, "disagree": 0, "too_close_to_tell": 7}, "mean_difference": -0.0417, "mean_absolute_difference_as_percent_of_the_mean_size": 10.2, "mean_absolute_difference_in_changes_between_members_as_percent_of_their_mean_size": 44.6}, "rev-vdW-DF2 against r²SCAN+rVV10": {"on_each_member's_sign": {"agree": 6, "disagree": 0}, "on_each_pair's_order": {"agree": 1, "disagree": 0, "too_close_to_tell": 14}, "mean_difference": 0.102, "mean_absolute_difference_as_percent_of_the_mean_size": 25.0, "mean_absolute_difference_in_changes_between_members_as_percent_of_their_mean_size": 71.6}, "ωB97M-V against r²SCAN+rVV10": {"on_each_member's_sign": {"agree": 5, "disagree": 0}, "on_each_pair's_order": {"agree": 6, "disagree": 0, "too_close_to_tell": 4}, "mean_difference": -0.016, "mean_absolute_difference_as_percent_of_the_mean_size": 3.9, "mean_absolute_difference_in_changes_between_members_as_percent_of_their_mean_size": 11.5}, "RPBE against r²SCAN+rVV10": {"on_each_member's_sign": {"agree": 0, "disagree": 6}, "on_each_pair's_order": {"agree": 0, "disagree": 8, "too_close_to_tell": 7}, "mean_difference": 0.677, "mean_absolute_difference_as_percent_of_the_mean_size": 166.4, "mean_absolute_difference_in_changes_between_members_as_percent_of_their_mean_size": 156.8}, "CCSD(T) on a cluster against r²SCAN+rVV10": {"on_each_member's_sign": {"agree": 4, "disagree": 0}, "on_each_pair's_order": {"agree": 0, "disagree": 0, "too_close_to_tell": 6}, "mean_difference": 0.01, "mean_absolute_difference_as_percent_of_the_mean_size": 2.6, "mean_absolute_difference_in_changes_between_members_as_percent_of_their_mean_size": null}}}, {"quantity": "the reaction energy, in eV", "methods_and_checks": [{"for": ["C", "Ge", "Si", "Sn"], "about": "A model of a step in thermal atomic layer etching. Materials and reagents are varied systematically, so this pair needn't be a known or workable etch. A star marks what is bound to the surface. Each gas is the one written molecule, though some would condense or form dimers, as those of Al and Ga do strongly. Plane-wave PAW DFT on slabs in the DFT code, with no zero-point terms. A learned potential proposed the structures, r²SCAN+rVV10 converged them, and any other method is a single point on those. This sort missed our check against the temperatures at which chlorosilanes begin to exchange Cl for F on fluoride powders, which tests only an order. Over 14 cases, the path's highest point over the free reagent in r²SCAN+rVV10 put 16 of 22 like pairs (73%) in the measured order, where the mark was 75% and chance gives 50%. No other reagent or sort of surface was tested. Si(CH₃)₄, which doesn't react, lay above SiCl₄ on 5 of the 5 fluorides that have both values, where the mark was 5 of 6. No single step's measured barrier was found. RPBE has no dispersion term, so can put a state that dispersion binds, as it does a large adsorbed molecule, far too high. The methods' agreement is therefore also counted without it. A value “on a cluster” is a hybrid's on the slab, corrected to the named method on a cluster that is cut from it, and so isn't independent of that hybrid's. A search with twice the effort and another seed led DFT to a highest saddle or a product over 0.1 eV lower in 8 of 28 repeated cases (by up to 1.19 eV), and to another sort of outcome in 3. On bare oxides alone, it found a lower one in 4 of 7. "}, {"for": ["Hf", "Zr"], "about": "A model of a step in thermal atomic layer etching. Materials and reagents are varied systematically, so this pair needn't be a known or workable etch. A star marks what is bound to the surface. Each gas is the one written molecule, though some would condense or form dimers, as those of Al and Ga do strongly. Plane-wave PAW DFT on slabs in the DFT code, with no zero-point terms. A learned potential proposed the structures, r²SCAN+rVV10 converged them, and any other method is a single point on those. This sort missed our check against the temperatures at which chlorosilanes begin to exchange Cl for F on fluoride powders, which tests only an order. Over 14 cases, the path's highest point over the free reagent in r²SCAN+rVV10 put 16 of 22 like pairs (73%) in the measured order, where the mark was 75% and chance gives 50%. No other reagent or sort of surface was tested. Si(CH₃)₄, which doesn't react, lay above SiCl₄ on 5 of the 5 fluorides that have both values, where the mark was 5 of 6. No single step's measured barrier was found. RPBE has no dispersion term, so can put a state that dispersion binds, as it does a large adsorbed molecule, far too high. The methods' agreement is therefore also counted without it. A search with twice the effort and another seed led DFT to a highest saddle or a product over 0.1 eV lower in 8 of 28 repeated cases (by up to 1.19 eV), and to another sort of outcome in 3. On bare oxides alone, it found a lower one in 4 of 7. "}], "members": [{"member": "C", "note": "F* + CCl₄ → Cl* + CFCl₃. Its own record lists a doubt.", "r²SCAN+rVV10": 0.28, "CCSD(T) on a cluster": 0.41, "HSE06-D3(BJ)": 0.23, "rev-vdW-DF2": 0.31, "RPBE": 0.3, "ωB97M-V on a cluster": 0.27}, {"member": "Ge", "note": "F* + GeCl₄ → Cl* + GeFCl₃.", "r²SCAN+rVV10": 0.61, "CCSD(T) on a cluster": 0.65, "HSE06-D3(BJ)": 0.59, "rev-vdW-DF2": 0.6, "RPBE": 0.62, "ωB97M-V": 0.6}, {"member": "Hf", "note": "F* + HfCl₄ → Cl* + HfFCl₃.", "r²SCAN+rVV10": 0.34, "HSE06-D3(BJ)": 0.3, "rev-vdW-DF2": 0.27, "RPBE": 0.28, "ωB97M-V": 0.31}, {"member": "Si", "note": "F* + SiCl₄ → Cl* + SiFCl₃.", "r²SCAN+rVV10": 0.0, "CCSD(T) on a cluster": 0.0, "HSE06-D3(BJ)": -0.02, "rev-vdW-DF2": 0.0, "RPBE": 0.06, "ωB97M-V": -0.02}, {"member": "Sn", "note": "F* + SnCl₄ → Cl* + SnFCl₃.", "r²SCAN+rVV10": 0.86, "CCSD(T) on a cluster": 0.92, "HSE06-D3(BJ)": 0.85, "rev-vdW-DF2": 0.81, "RPBE": 0.82, "ωB97M-V": 0.86}, {"member": "Zr", "note": "F* + ZrCl₄ → Cl* + ZrFCl₃.", "r²SCAN+rVV10": 0.34, "HSE06-D3(BJ)": 0.29, "rev-vdW-DF2": 0.27, "RPBE": 0.28, "ωB97M-V": 0.28}], "agreement": {"margin": 0.03, "all methods but CCSD(T) on a cluster and RPBE and ωB97M-V on a cluster": {"on_each_member's_sign": {"agree": 5, "disagree": 0, "too_close_to_tell": 1}, "on_each_pair's_order": {"agree": 12, "disagree": 2, "too_close_to_tell": 1}}, "all methods": {"on_each_member's_sign": {"agree": 5, "disagree": 0, "too_close_to_tell": 1}, "on_each_pair's_order": {"agree": 12, "disagree": 2, "too_close_to_tell": 1}}, "HSE06-D3(BJ) against r²SCAN+rVV10": {"on_each_member's_sign": {"agree": 5, "disagree": 0, "too_close_to_tell": 1}, "on_each_pair's_order": {"agree": 14, "disagree": 0, "too_close_to_tell": 1}, "mean_difference": -0.0317, "mean_absolute_difference_as_percent_of_the_mean_size": 7.8, "mean_absolute_difference_in_changes_between_members_as_percent_of_their_mean_size": 5.9}, "rev-vdW-DF2 against r²SCAN+rVV10": {"on_each_member's_sign": {"agree": 5, "disagree": 0, "too_close_to_tell": 1}, "on_each_pair's_order": {"agree": 12, "disagree": 2, "too_close_to_tell": 1}, "mean_difference": -0.0283, "mean_absolute_difference_as_percent_of_the_mean_size": 9.5, "mean_absolute_difference_in_changes_between_members_as_percent_of_their_mean_size": 14.2}, "ωB97M-V against r²SCAN+rVV10": {"on_each_member's_sign": {"agree": 4, "disagree": 0, "too_close_to_tell": 1}, "on_each_pair's_order": {"agree": 9, "disagree": 0, "too_close_to_tell": 1}, "mean_difference": -0.024, "mean_absolute_difference_as_percent_of_the_mean_size": 5.6, "mean_absolute_difference_in_changes_between_members_as_percent_of_their_mean_size": 7.0}, "RPBE against r²SCAN+rVV10": {"on_each_member's_sign": {"agree": 5, "disagree": 0, "too_close_to_tell": 1}, "on_each_pair's_order": {"agree": 12, "disagree": 0, "too_close_to_tell": 3}, "mean_difference": -0.0117, "mean_absolute_difference_as_percent_of_the_mean_size": 10.3, "mean_absolute_difference_in_changes_between_members_as_percent_of_their_mean_size": 16.8}, "CCSD(T) on a cluster against r²SCAN+rVV10": {"on_each_member's_sign": {"agree": 3, "disagree": 0, "too_close_to_tell": 1}, "on_each_pair's_order": {"agree": 6, "disagree": 0}, "mean_difference": 0.0575, "mean_absolute_difference_as_percent_of_the_mean_size": 13.1, "mean_absolute_difference_in_changes_between_members_as_percent_of_their_mean_size": 14.1}}}]}